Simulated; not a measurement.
{"formula": "YZnCl5", "space_group": "C2/c", "property": "orbital make-up of the electronic states", "method": {"name": "r²SCAN+rVV10, with Löwdin's projections of the states", "program": "our DFT code", "known_error": "In our tests on 61 crystals, our DFT code and VASP agreed within 0.05 eV on a centre and 1 point on a share nine times in ten, but another choice of orbitals often changes a share by 10 to 60% of itself, and typically moves a centre by 0.1 eV, or by 0.3 for an early metal's d and 0.7 for a metal's p."}, "notes": ["Our DFT code projects the states on free atoms' orbitals, made orthogonal by Löwdin's method, and our own script averages over energy, so counts and shares are approximate.", "A shell's centre is the mean energy of the middle 80% of its filled states, over all its element's atoms, and its marks are the means around their 10% and 90% points. Its count includes its share of the bonds, so a formally empty shell has one too.", "In our tests against measurement (in arXiv:1505.05245 and arXiv:2007.11150), r²SCAN put the d states of Zn and Cd 1.6 to 3.2 eV too high.", "Energies are from the valence-band top, and states are counted down to −17 eV. A shell may have gaps between its marks, so its centre is a mean and needn't be a level. Weight in a distant band can pull a mark far out, and the centre too.", "The shares of the highest filled and the lowest empty state are means over any states that are degenerate with them. Those within 0.3 eV can differ, since a flatter band nearby can outweigh that state.", "The rest of the states lies in shells that aren't named, such as most elements' outer s, or in no orbital, as between the atoms. Most metals' empty p shells aren't projected on, so their neighbours' counts and shares take in part of that weight.", "The d shell of Y is wide enough to take in part of the neighbours' states, so its weight in the filled states can be too high.", "The remaining notes are on the crystal's structure and ground state.", "The gap of a halide in r²SCAN+rVV10 is typically 25 to 35% too narrow, by our tests."], "caution": "The crystal's structure or ground state is in some doubt; see the notes after the results.", "structure": {"cell": {"a": 6.903, "b": 12.123, "c": 9.58, "beta": 112.53}, "sites": [["Y", "4a", 0, 0, 0], ["Zn", "4e", 0, 0.2741, 0.25], ["Cl", "4e", 0, 0.9095, 0.25], ["Cl", "8f", 0.2057, 0.1695, 0.1644], ["Cl", "8f", 0.146, 0.3931, 0.4491]], "relaxed_in": "r²SCAN+rVV10", "starting_structure": "a calculated one from the Alexandria database"}, "values": {"filled_shells": {"Y 4d": {"electrons_per_atom": 1.6, "centre_eV": null, "lower_mark_eV": null, "upper_mark_eV": -0.8}, "Zn 3d": {"electrons_per_atom": 10.0, "centre_eV": -4.82, "lower_mark_eV": -5.0, "upper_mark_eV": -3.6}, "Cl 3p": {"electrons_per_atom": 5.5, "centre_eV": -1.31, "lower_mark_eV": -3.1, "upper_mark_eV": -0.3}}, "shares_within_0.3_eV_of_the_valence_band_top_percent": {"Cl 3p": 96, "Zn 3d": 2, "Y 4d": 1, "the rest": 1}, "shares_within_0.3_eV_of_the_conduction_band_bottom_percent": {"Y 4d": 71, "Cl 3p": 5, "the rest": 24}, "shares_of_the_highest_filled_state_percent": {"Cl 3p": 97, "Zn 3d": 3, "the rest": 1}, "shares_of_the_lowest_empty_state_percent": {"Y 4d": 61, "Cl 3p": 3, "the rest": 36}}, "ground_state": {"method": "r²SCAN+rVV10", "program": "our DFT code", "energy_above_hull_meV_per_atom": 38, "magnetic_order": "none"}, "notes_on_the_results": {"notes": ["Part of Y 4d lies far down, among the s bands, which pull its lower mark down to −13.6 eV, and can pull its centre too, which comes out at −3.50 eV, so neither is given as a value.", "The remaining notes are on the crystal's structure and ground state.", "The crystal's relaxation moved far from the starting structure."]}, "run_times": {"this_property": ["Our DFT code, r²SCAN+rVV10 single point with density of states (14 atoms, 75 k-points, 700-point k-mesh for the density of states): 55 s on 16 vCPUs (Intel Xeon)."]}}